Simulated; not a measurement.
{"material": "TiSi₂ on CdSe(10-10)", "family": "semiconductors under one contact", "design": {"semiconductor": "CdSe", "face": "(10-10)", "contact": "TiSi2"}, "name": "TiSi₂ on CdSe(10-10)", "semiconductor": "CdSe", "semiconductor_face": "(10-10)", "contact": "TiSi2", "contact_structure": "C54", "contact_space_group": "Fddd", "spin": "none, so any magnetic order is left out", "terminating_element": null, "segregated_element": null, "method": "Periodic cells of alternating semiconductor and contact, each with two interfaces and its own orientation of the contact, which takes the strain. The learned potential PET-MAD chose each cell's endings and arrangement. Our DFT code then relaxed all but the semiconductor's middle in r²SCAN (PAW, 480 eV). A barrier joins r²SCAN's Fermi level to the bulk's HSE06 band edges through the electrostatic potential in that middle, with spin–orbit coupling in the valence edge. It and the interface energy are means of the cell's two interfaces. The interface energy is against the bulk semiconductor and the strained contact, whose strain energy is the learned potential's, at the chemical potentials given, and against the pure element for any added atoms. A relaxation has settled once its forces are under 0.12 eV/Å and the next step promises under 0.03 eV, or once they are under 0.35 eV/Å and two steps have gained under 0.03 eV.", "check_against_measurements": {"summary": "The calculated electron barriers were compared with 84 published values, for cleanly laid metals and a few silicides on 16 semiconductors, and their difference between two semiconductors under one contact was 0.42 eV off (root mean square), or 0.38 eV without two partly finished cases. Diamond, SiC, GaN and ZnO were then set aside, as their barriers had been 0.6 to 1.2 eV off in separate checks of changing the contact, and on the other eleven it was 0.30 eV off, against 0.58 eV for predicting none, with barriers that were 0.16 eV too low on average, and nearly 0.4 eV on ZnS, ZnTe and CdTe. The difference between two contacts on one III–V crystal was worse than predicting none, and so was that between two nitrides or other such compounds on Si or Ge. On Ge, counting a later comparison, six of the seven contacts that were calculated under 0.35 eV measure 0.49 to 0.60. The ordered alloys, InAs, GaSb, AlSb, AlP, BP, BAs, BeTe, CdSe, the polar faces of CdS, compound contacts on any of these but Si and Ge, hole barriers, interface energies and the effect of changing the face are unchecked.", "properties": {"electron barrier": {"bar": "missed, with an error in a change of 0.42 eV, against a bar of 0.40 and 1.50 for predicting no change, once two partly finished cases are counted", "least_change_taken_as_resolved": "0.45 eV"}}, "failed": {"a barrier's change between two contacts on one III–V crystal": "an error in a change of 0.22 eV, against a bar of 0.40 and 0.17 for predicting no change", "a barrier's change between two nitrides or other such compounds on Si or Ge": "an error in a change of 0.36 eV, against a bar of 0.40 and 0.26 for predicting no change"}}, "notes": ["every interface is clean and at 0 K; the search lets the outer 3 to 4 Å of each crystal mix, which for a reactive metal can take up most or all of the contact, as that may be only 11 Å thick", "the search is short and can miss the lowest arrangement, and the barriers have no image lowering or band bending", "VASP supplied the band edges' small steps from the k-mesh to the true extrema, and the spin–orbit shift", "the k-mesh is shifted to leave out the zone's centre, so states at a band's very edge aren't sampled; a negative barrier means that the Fermi level lies in the band, and its size is rough"], "caution": "Some of these results are doubtful; see the notes after them.", "electron_barrier_eV": -0.08, "hole_barrier_eV": 1.49, "hse06_band_gap_eV": 1.41, "interface_energy_J_per_m2": 0.85, "values_are": "means over the cells", "cells_without_a_result": 0, "barrier_standard_error_eV": 0.1, "barrier_standard_error_is": "from the difference between a cell's two interfaces", "chemical_potentials_against_the_elements_eV": {"Cd": -0.76, "Se": -0.76, "Ti": -0.79, "Si": -0.4}, "cells": [{"contact_face": "(010)", "contact_strains_percent": [2.0, -1.1], "area_angstrom2": 61.6, "formula": "Cd24Se29Si36Ti23", "electron_barrier_eV": -0.21, "hole_barrier_eV": 1.63, "interface_energy_J_per_m2": 0.82, "rough_electron_barriers_at_the_semiconductors_upper_and_lower_faces_from_the_field_in_its_middle_eV": [-0.5, 0.08], "k_mesh": [4, 4, 1], "largest_force_eV_per_angstrom": 0.074, "relaxation_settled": true, "thickest_mixed_layer_angstrom": 0.9, "contact_atoms": 59, "contact_atoms_over_3.6_angstrom_from_the_semiconductors": 40, "structure_from_the_learned_potential": {"lattice_angstrom": [[4.346, 7.089, 0.0], [-4.346, 7.089, 0.0], [3.484, 1.698, 38.203]], "species": ["Si", "Si", "Si", "Ti", "Ti", "Ti", "Si", "Si", "Si", "Si", "Si", "Si", "Ti", "Ti", "Ti", "Se", "Se", "Se", "Ti", "Se", "Cd", "Cd", "Cd", "Se", "Se", "Cd", "Se", "Cd", "Se", "Cd", "Se", "Cd", "Se", "Cd", "Se", "Cd", "Se", "Cd", "Se", "Cd", "Se", "Cd", "Se", "Cd", "Se", "Cd", "Se", "Cd", "Se", "Cd", "Se", "Cd", "Se", "Cd", "Se", "Cd", "Se", "Se", "Se", "Cd", "Cd", "Cd", "Cd", "Se", "Se", "Se", "Se", "Cd", "Ti", "Si", "Se", "Ti", "Ti", "Ti", "Si", "Si", "Si", "Si", "Si", "Ti", "Ti", "Ti", "Si", "Si", "Si", "Si", "Si", "Si", "Ti", "Ti", "Ti", "Si", "Si", "Si", "Si", "Si", "Si", "Ti", "Ti", "Ti", "Si", "Si", "Si", "Si", "Si", "Si", "Ti", "Ti", "Ti", "Si", "Si", "Si"], "cartesian_positions_angstrom": [[0.126, 4.825, -15.417], [0.131, 0.098, -15.333], [0.132, 9.581, -15.335], [2.297, 3.649, -14.561], [-2.039, 6.01, -14.6], [2.299, 8.382, -14.586], [0.12, 2.457, -13.807], [0.144, 11.915, -13.821], [0.142, 7.204, -13.83], [2.326, 5.997, -13.374], [-2.029, 8.352, -13.346], [-2.028, 3.673, -13.286], [0.108, 4.866, -12.742], [0.23, 9.564, -12.504], [0.072, 0.109, -12.475], [2.263, 8.433, -10.876], [0.144, 11.896, -11.057], [-2.352, 8.211, -10.798], [-2.029, 3.801, -10.532], [-0.104, 5.417, -10.416], [2.021, 3.71, -10.445], [2.167, 7.255, -8.346], [-2.204, 7.036, -8.233], [-2.222, 4.322, -8.044], [2.233, 4.563, -7.958], [0.068, 3.533, -6.87], [0.003, 0.878, -6.965], [-0.058, 10.514, -6.815], [-0.032, 7.894, -6.968], [0.0, 14.177, -4.391], [0.0, 11.513, -4.391], [0.0, 7.088, -4.391], [0.0, 4.424, -4.391], [-2.173, 10.633, -3.136], [-2.173, 7.968, -3.136], [2.173, 10.633, -3.136], [2.173, 7.968, -3.136], [-2.173, 7.088, -0.627], [-2.173, 4.424, -0.627], [2.173, 7.088, -0.627], [2.173, 4.424, -0.627], [0.0, 10.633, 0.627], [0.0, 7.968, 0.627], [0.0, 3.544, 0.627], [0.0, 0.879, 0.627], [0.0, 7.088, 3.136], [0.0, 4.424, 3.136], [0.0, 14.177, 3.136], [0.0, 11.513, 3.136], [2.173, 10.633, 4.391], [2.173, 7.968, 4.391], [-2.173, 10.633, 4.391], [-2.173, 7.968, 4.391], [2.155, 6.992, 6.822], [1.927, 4.362, 6.976], [-2.043, 7.128, 6.881], [-2.061, 4.463, 6.928], [0.103, 8.236, 7.904], [0.03, 0.531, 8.168], [-0.045, 10.893, 7.859], [-0.173, 3.163, 8.232], [-0.037, 8.652, 10.478], [-3.952, 7.242, 10.754], [-1.276, 6.278, 10.816], [-0.189, 11.255, 10.769], [-0.406, 3.044, 11.0], [1.562, 7.724, 12.377], [1.436, 4.892, 11.604], [-2.274, 4.403, 12.299], [-3.533, 6.425, 13.207], [-2.206, 8.992, 13.215], [-0.661, 1.742, 13.318], [-0.741, 6.636, 13.387], [-0.68, 11.223, 13.434], [1.455, 10.065, 14.23], [1.47, 5.28, 14.224], [-0.703, 4.193, 14.502], [3.566, 6.467, 14.81], [-0.594, 9.014, 14.951], [-2.878, 5.306, 15.463], [1.426, 3.03, 15.474], [1.458, 7.686, 15.313], [-0.709, 1.785, 16.097], [-0.748, 6.56, 16.12], [-0.731, 11.265, 16.222], [-2.903, 7.708, 16.728], [1.438, 5.371, 16.761], [1.434, 10.039, 16.748], [-0.748, 8.893, 17.508], [3.633, 6.528, 17.468], [-0.739, 4.165, 17.407], [1.427, 2.996, 18.226], [1.446, 7.71, 18.218], [-2.898, 5.338, 18.225], [-0.729, 1.801, 18.763], [-0.736, 6.525, 18.759], [-0.732, 11.255, 18.813], [1.45, 10.068, 19.524], [-2.903, 7.713, 19.505], [1.432, 5.353, 19.512], [-0.731, 4.168, 20.25], [-0.731, 8.891, 20.264], [3.617, 6.53, 20.242], [1.439, 2.986, 20.834], [1.449, 7.705, 20.833], [-2.903, 5.35, 20.843], [-0.731, 11.248, 21.584], [-0.732, 1.812, 21.574], [-0.726, 6.532, 21.546], [1.436, 5.34, 22.295], [1.444, 10.082, 22.296], [-2.901, 7.716, 22.32]]}, "structure_relaxed_in_r2scan": {"lattice_angstrom": [[4.346, 7.089, 0.0], [-4.346, 7.089, 0.0], [3.487, 1.707, 38.204]], "species": ["Si", "Si", "Si", "Ti", "Ti", "Ti", "Si", "Si", "Si", "Si", "Si", "Si", "Ti", "Ti", "Ti", "Se", "Se", "Se", "Ti", "Se", "Cd", "Cd", "Cd", "Se", "Se", "Cd", "Se", "Cd", "Se", "Cd", "Se", "Cd", "Se", "Cd", "Se", "Cd", "Se", "Cd", "Se", "Cd", "Se", "Cd", "Se", "Cd", "Se", "Cd", "Se", "Cd", "Se", "Cd", "Se", "Cd", "Se", "Cd", "Se", "Cd", "Se", "Se", "Se", "Cd", "Cd", "Cd", "Cd", "Se", "Se", "Se", "Se", "Cd", "Ti", "Si", "Se", "Ti", "Ti", "Ti", "Si", "Si", "Si", "Si", "Si", "Ti", "Ti", "Ti", "Si", "Si", "Si", "Si", "Si", "Si", "Ti", "Ti", "Ti", "Si", "Si", "Si", "Si", "Si", "Si", "Ti", "Ti", "Ti", "Si", "Si", "Si", "Si", "Si", "Si", "Ti", "Ti", "Ti", "Si", "Si", "Si"], "cartesian_positions_angstrom": [[0.129, 4.807, -15.377], [0.121, 0.095, -15.316], [0.127, 9.558, -15.327], [2.306, 3.634, -14.506], [-2.053, 5.999, -14.575], [2.288, 8.363, -14.544], [0.102, 2.452, -13.813], [0.136, 11.906, -13.824], [0.135, 7.194, -13.852], [2.341, 5.976, -13.308], [-2.043, 8.338, -13.32], [-2.042, 3.67, -13.226], [0.1, 4.866, -12.71], [0.205, 9.565, -12.45], [0.091, 0.107, -12.452], [2.246, 8.457, -10.842], [0.167, 11.924, -11.017], [-2.339, 8.205, -10.773], [-2.004, 3.835, -10.538], [-0.113, 5.459, -10.411], [2.014, 3.758, -10.586], [2.146, 7.234, -8.371], [-2.2, 7.027, -8.229], [-2.202, 4.334, -8.01], [2.238, 4.547, -7.999], [0.083, 3.531, -6.898], [-0.009, 0.869, -6.954], [-0.051, 10.532, -6.851], [-0.03, 7.902, -6.948], [0.0, 14.177, -4.391], [0.0, 11.513, -4.391], [0.0, 7.088, -4.391], [0.0, 4.424, -4.391], [-2.173, 10.633, -3.136], [-2.173, 7.968, -3.136], [2.173, 10.633, -3.136], [2.173, 7.968, -3.136], [-2.173, 7.088, -0.627], [-2.173, 4.424, -0.627], [2.173, 7.088, -0.627], [2.173, 4.424, -0.627], [0.0, 10.633, 0.627], [0.0, 7.968, 0.627], [0.0, 3.544, 0.627], [0.0, 0.879, 0.627], [0.0, 7.088, 3.136], [0.0, 4.424, 3.136], [0.0, 14.177, 3.136], [0.0, 11.513, 3.136], [2.173, 10.633, 4.391], [2.173, 7.968, 4.391], [-2.173, 10.633, 4.391], [-2.173, 7.968, 4.391], [2.143, 7.005, 6.85], [1.938, 4.372, 6.961], [-2.02, 7.131, 6.908], [-2.063, 4.47, 6.909], [0.11, 8.279, 7.891], [0.033, 0.571, 8.129], [-0.038, 10.939, 7.93], [-0.16, 3.218, 8.261], [-0.129, 8.614, 10.531], [-3.964, 7.307, 10.746], [-1.276, 6.25, 10.718], [-0.187, 11.228, 10.749], [-0.47, 3.05, 10.971], [1.577, 7.673, 12.342], [1.449, 4.893, 11.553], [-2.227, 4.45, 12.326], [-3.523, 6.451, 13.178], [-2.235, 8.983, 13.194], [-0.67, 1.736, 13.302], [-0.738, 6.662, 13.388], [-0.646, 11.234, 13.453], [1.473, 10.044, 14.179], [1.496, 5.259, 14.199], [-0.699, 4.207, 14.511], [3.606, 6.488, 14.853], [-0.587, 9.016, 14.938], [-2.872, 5.298, 15.439], [1.419, 3.011, 15.459], [1.461, 7.678, 15.278], [-0.729, 1.785, 16.094], [-0.749, 6.554, 16.092], [-0.729, 11.267, 16.194], [-2.907, 7.703, 16.733], [1.43, 5.362, 16.774], [1.441, 10.034, 16.749], [-0.756, 8.891, 17.501], [3.636, 6.516, 17.478], [-0.743, 4.16, 17.407], [1.418, 2.994, 18.214], [1.44, 7.699, 18.197], [-2.897, 5.328, 18.212], [-0.731, 1.797, 18.792], [-0.74, 6.516, 18.787], [-0.731, 11.247, 18.83], [1.444, 10.065, 19.528], [-2.902, 7.708, 19.501], [1.431, 5.346, 19.517], [-0.734, 4.167, 20.256], [-0.741, 8.89, 20.262], [3.617, 6.521, 20.234], [1.442, 2.978, 20.857], [1.446, 7.697, 20.848], [-2.914, 5.355, 20.878], [-0.739, 11.245, 21.6], [-0.732, 1.804, 21.589], [-0.73, 6.528, 21.561], [1.44, 5.343, 22.31], [1.44, 10.075, 22.317], [-2.905, 7.704, 22.351]]}}, {"contact_face": "(010)", "contact_strains_percent": [4.5, -3.4], "area_angstrom2": 61.6, "formula": "Cd23Se28Si36Ti22", "electron_barrier_eV": 0.07, "hole_barrier_eV": 1.35, "interface_energy_J_per_m2": 0.81, "rough_electron_barriers_at_the_semiconductors_upper_and_lower_faces_from_the_field_in_its_middle_eV": [-0.02, 0.16], "k_mesh": [4, 4, 1], "largest_force_eV_per_angstrom": 0.071, "relaxation_settled": true, "thickest_mixed_layer_angstrom": 0.3, "contact_atoms": 58, "contact_atoms_over_3.6_angstrom_from_the_semiconductors": 37, "structure_from_the_learned_potential": {"lattice_angstrom": [[4.346, 7.089, 0.0], [-4.346, 7.089, 0.0], [-0.936, 1.927, 37.752]], "species": ["Si", "Si", "Si", "Ti", "Ti", "Ti", "Si", "Si", "Si", "Si", "Si", "Si", "Ti", "Ti", "Ti", "Se", "Ti", "Cd", "Se", "Se", "Se", "Se", "Cd", "Cd", "Cd", "Se", "Cd", "Se", "Se", "Cd", "Se", "Cd", "Se", "Cd", "Se", "Cd", "Se", "Cd", "Se", "Cd", "Se", "Cd", "Se", "Cd", "Se", "Cd", "Se", "Cd", "Se", "Cd", "Se", "Cd", "Se", "Cd", "Se", "Cd", "Se", "Se", "Se", "Cd", "Cd", "Cd", "Cd", "Se", "Se", "Se", "Se", "Ti", "Ti", "Ti", "Si", "Si", "Si", "Si", "Si", "Si", "Ti", "Ti", "Ti", "Si", "Si", "Si", "Si", "Si", "Si", "Ti", "Ti", "Ti", "Si", "Si", "Si", "Si", "Si", "Si", "Ti", "Ti", "Ti", "Si", "Si", "Si", "Si", "Si", "Si", "Ti", "Ti", "Ti", "Si", "Si", "Si"], "cartesian_positions_angstrom": [[0.974, 9.767, -15.622], [1.006, 5.052, -15.599], [-3.403, 7.401, -15.576], [-1.179, 3.888, -14.993], [-1.222, 8.58, -14.945], [3.148, 6.213, -14.842], [3.129, 8.647, -14.113], [-1.154, 10.88, -14.0], [-1.226, 6.224, -13.95], [1.019, 12.1, -13.775], [0.958, 7.475, -13.811], [0.963, 2.7, -13.682], [1.03, 9.777, -12.901], [-3.485, 7.371, -12.857], [1.079, 5.117, -12.871], [3.142, 6.292, -12.046], [-0.518, 7.415, -11.688], [-1.627, 10.67, -10.845], [-0.094, 5.23, -10.749], [-2.661, 8.067, -10.588], [0.765, 9.255, -10.544], [2.267, 4.291, -8.237], [2.147, 6.835, -7.736], [-2.245, 6.865, -8.022], [-0.045, 3.63, -6.944], [-0.019, 0.912, -6.902], [0.114, 10.64, -6.879], [-0.062, 7.939, -6.92], [-2.181, 4.314, -8.264], [0.0, 14.177, -4.391], [0.0, 11.513, -4.391], [0.0, 7.088, -4.391], [0.0, 4.424, -4.391], [-2.173, 10.633, -3.136], [-2.173, 7.968, -3.136], [2.173, 10.633, -3.136], [2.173, 7.968, -3.136], [-2.173, 7.088, -0.627], [-2.173, 4.424, -0.627], [2.173, 7.088, -0.627], [2.173, 4.424, -0.627], [0.0, 10.633, 0.627], [0.0, 7.968, 0.627], [0.0, 3.544, 0.627], [0.0, 0.879, 0.627], [0.0, 7.088, 3.136], [0.0, 4.424, 3.136], [0.0, 14.177, 3.136], [0.0, 11.513, 3.136], [2.173, 10.633, 4.391], [2.173, 7.968, 4.391], [-2.173, 10.633, 4.391], [-2.173, 7.968, 4.391], [2.178, 6.921, 6.793], [2.176, 4.306, 6.978], [-2.15, 7.095, 6.882], [-2.176, 4.429, 6.959], [0.095, 7.996, 7.979], [-0.066, 0.818, 8.028], [-0.028, 3.467, 8.197], [0.029, 10.674, 8.326], [-0.174, 7.195, 10.444], [0.283, 0.033, 10.516], [-2.165, 9.01, 10.558], [-0.377, 4.576, 10.815], [0.044, 11.622, 10.884], [2.172, 8.166, 11.621], [-2.257, 3.509, 12.542], [2.358, 5.767, 12.588], [-2.141, 8.199, 12.785], [0.074, 4.593, 13.283], [0.141, -0.166, 13.382], [-0.019, 9.386, 13.402], [-0.001, 6.968, 13.853], [0.056, 2.241, 13.93], [0.044, 11.703, 13.976], [2.209, 8.145, 14.445], [2.207, 3.432, 14.607], [-2.118, 5.779, 14.61], [-2.125, 3.406, 15.376], [2.204, 5.805, 15.382], [-2.142, 8.152, 15.503], [0.054, 9.336, 15.898], [0.019, -0.116, 15.92], [0.034, 4.607, 15.917], [0.039, 11.701, 16.743], [0.031, 2.249, 16.728], [0.044, 6.968, 16.72], [2.216, 3.422, 17.331], [2.211, 8.151, 17.323], [-2.139, 5.794, 17.331], [-2.137, 8.152, 18.111], [2.206, 5.786, 18.066], [-2.131, 3.431, 18.062], [0.03, -0.119, 18.686], [0.037, 4.61, 18.68], [0.044, 9.337, 18.668], [0.029, 2.244, 19.496], [0.04, 6.972, 19.487], [0.034, 11.695, 19.489], [2.204, 3.417, 20.042], [2.208, 8.152, 20.055], [-2.137, 5.804, 20.033], [2.209, 5.78, 20.841], [-2.136, 3.435, 20.833], [-2.134, 8.158, 20.905], [0.039, 4.604, 21.49], [0.052, 9.337, 21.411], [0.017, -0.115, 21.445]]}, "structure_relaxed_in_r2scan": {"lattice_angstrom": [[4.346, 7.089, 0.0], [-4.346, 7.089, 0.0], [-0.92, 1.919, 37.796]], "species": ["Si", "Si", "Si", "Ti", "Ti", "Ti", "Si", "Si", "Si", "Si", "Si", "Si", "Ti", "Ti", "Ti", "Se", "Ti", "Cd", "Se", "Se", "Se", "Se", "Cd", "Cd", "Cd", "Se", "Cd", "Se", "Se", "Cd", "Se", "Cd", "Se", "Cd", "Se", "Cd", "Se", "Cd", "Se", "Cd", "Se", "Cd", "Se", "Cd", "Se", "Cd", "Se", "Cd", "Se", "Cd", "Se", "Cd", "Se", "Cd", "Se", "Cd", "Se", "Se", "Se", "Cd", "Cd", "Cd", "Cd", "Se", "Se", "Se", "Se", "Ti", "Ti", "Ti", "Si", "Si", "Si", "Si", "Si", "Si", "Ti", "Ti", "Ti", "Si", "Si", "Si", "Si", "Si", "Si", "Ti", "Ti", "Ti", "Si", "Si", "Si", "Si", "Si", "Si", "Ti", "Ti", "Ti", "Si", "Si", "Si", "Si", "Si", "Si", "Ti", "Ti", "Ti", "Si", "Si", "Si"], "cartesian_positions_angstrom": [[0.961, 9.783, -15.618], [0.99, 5.052, -15.649], [-3.397, 7.394, -15.585], [-1.19, 3.901, -14.997], [-1.241, 8.585, -14.936], [3.121, 6.226, -14.86], [3.114, 8.672, -14.137], [-1.17, 10.898, -14.097], [-1.249, 6.236, -13.978], [1.027, 12.112, -13.757], [0.949, 7.506, -13.814], [0.959, 2.723, -13.635], [1.015, 9.79, -12.894], [-3.486, 7.375, -12.858], [1.074, 5.155, -12.886], [3.148, 6.279, -12.058], [-0.535, 7.44, -11.712], [-1.618, 10.651, -10.816], [-0.038, 5.273, -10.741], [-2.692, 8.015, -10.569], [0.78, 9.241, -10.55], [2.282, 4.263, -8.194], [2.143, 6.815, -7.749], [-2.235, 6.864, -8.049], [-0.034, 3.606, -6.946], [-0.021, 0.896, -6.904], [0.139, 10.62, -6.879], [-0.054, 7.93, -6.914], [-2.161, 4.31, -8.239], [0.0, 14.177, -4.391], [0.0, 11.513, -4.391], [0.0, 7.088, -4.391], [0.0, 4.424, -4.391], [-2.173, 10.633, -3.136], [-2.173, 7.968, -3.136], [2.173, 10.633, -3.136], [2.173, 7.968, -3.136], [-2.173, 7.088, -0.627], [-2.173, 4.424, -0.627], [2.173, 7.088, -0.627], [2.173, 4.424, -0.627], [0.0, 10.633, 0.627], [0.0, 7.968, 0.627], [0.0, 3.544, 0.627], [0.0, 0.879, 0.627], [0.0, 7.088, 3.136], [0.0, 4.424, 3.136], [0.0, 14.177, 3.136], [0.0, 11.513, 3.136], [2.173, 10.633, 4.391], [2.173, 7.968, 4.391], [-2.173, 10.633, 4.391], [-2.173, 7.968, 4.391], [2.165, 6.929, 6.804], [2.17, 4.312, 6.971], [-2.149, 7.084, 6.884], [-2.18, 4.42, 6.954], [0.08, 7.996, 7.972], [-0.063, 0.828, 7.995], [-0.03, 3.475, 8.21], [0.018, 10.67, 8.331], [-0.187, 7.224, 10.478], [0.272, 0.037, 10.501], [-2.192, 9.046, 10.561], [-0.34, 4.573, 10.802], [0.052, 11.616, 10.857], [2.177, 8.154, 11.568], [-2.236, 3.486, 12.536], [2.323, 5.755, 12.584], [-2.157, 8.197, 12.749], [0.058, 4.582, 13.283], [0.131, -0.186, 13.361], [-0.024, 9.406, 13.35], [-0.015, 6.959, 13.866], [0.055, 2.246, 13.958], [0.044, 11.697, 14.001], [2.202, 8.138, 14.438], [2.21, 3.437, 14.596], [-2.13, 5.769, 14.61], [-2.131, 3.394, 15.378], [2.203, 5.807, 15.385], [-2.134, 8.15, 15.479], [0.055, 9.332, 15.888], [0.019, -0.118, 15.904], [0.027, 4.606, 15.91], [0.039, 11.694, 16.73], [0.035, 2.247, 16.727], [0.042, 6.967, 16.703], [2.214, 3.428, 17.333], [2.209, 8.152, 17.328], [-2.14, 5.793, 17.333], [-2.134, 8.155, 18.117], [2.209, 5.785, 18.071], [-2.127, 3.432, 18.076], [0.036, -0.122, 18.691], [0.042, 4.609, 18.687], [0.042, 9.345, 18.683], [0.038, 2.245, 19.482], [0.044, 6.973, 19.471], [0.043, 11.697, 19.48], [2.214, 3.421, 20.086], [2.222, 8.156, 20.08], [-2.139, 5.8, 20.056], [2.213, 5.783, 20.829], [-2.134, 3.442, 20.855], [-2.131, 8.154, 20.895], [0.053, 4.598, 21.54], [0.047, 9.335, 21.452], [0.03, -0.122, 21.465]]}}, {"contact_face": "(001)", "contact_strains_percent": [5.2, -0.7], "area_angstrom2": 61.6, "formula": "Cd24Se28Si41Ti24", "electron_barrier_eV": -0.09, "hole_barrier_eV": 1.5, "interface_energy_J_per_m2": 0.92, "k_mesh": [4, 4, 1], "largest_force_eV_per_angstrom": 0.109, "relaxation_settled": true, "thickest_mixed_layer_angstrom": 0.0, "contact_atoms": 65, "contact_atoms_over_3.6_angstrom_from_the_semiconductors": 45, "structure_from_the_learned_potential": {"lattice_angstrom": [[4.346, 7.089, 0.0], [-4.346, 7.089, 0.0], [-1.755, 2.172, 39.452]], "species": ["Si", "Si", "Si", "Si", "Si", "Si", "Ti", "Ti", "Ti", "Si", "Si", "Si", "Si", "Ti", "Ti", "Ti", "Si", "Ti", "Se", "Se", "Se", "Se", "Cd", "Cd", "Cd", "Cd", "Se", "Se", "Cd", "Se", "Cd", "Se", "Cd", "Se", "Cd", "Se", "Cd", "Se", "Cd", "Se", "Cd", "Se", "Cd", "Se", "Cd", "Se", "Cd", "Se", "Cd", "Se", "Cd", "Se", "Cd", "Se", "Cd", "Se", "Cd", "Se", "Cd", "Se", "Se", "Se", "Cd", "Cd", "Cd", "Cd", "Se", "Se", "Se", "Se", "Ti", "Ti", "Ti", "Ti", "Ti", "Si", "Si", "Si", "Si", "Si", "Si", "Si", "Si", "Si", "Si", "Si", "Ti", "Ti", "Ti", "Si", "Ti", "Ti", "Ti", "Si", "Si", "Si", "Si", "Si", "Si", "Si", "Si", "Si", "Si", "Si", "Si", "Ti", "Ti", "Ti", "Ti", "Ti", "Ti", "Si", "Si", "Si", "Si", "Si", "Si"], "cartesian_positions_angstrom": [[0.427, 10.882, -15.372], [-1.267, 8.308, -15.319], [0.193, 1.298, -15.306], [3.057, 5.993, -15.261], [-1.172, 3.7, -15.291], [0.289, 6.026, -15.25], [1.712, 3.645, -15.23], [-2.636, 6.054, -15.218], [1.645, 8.423, -15.18], [-0.655, 9.848, -13.605], [0.13, 3.601, -13.21], [-1.036, 5.998, -13.193], [0.039, 13.462, -13.26], [1.714, 5.818, -13.086], [-2.724, 8.428, -13.16], [1.754, 10.825, -13.126], [3.096, 8.439, -13.02], [0.244, 8.059, -12.059], [-0.184, 11.931, -11.571], [2.191, 9.296, -10.976], [-1.989, 8.108, -10.664], [0.945, 6.214, -10.528], [-1.645, 5.082, -10.655], [1.678, 3.575, -10.792], [2.16, 6.666, -8.092], [-2.182, 7.355, -7.944], [-2.143, 4.68, -8.087], [2.204, 4.022, -8.124], [-0.076, 3.56, -6.874], [-0.173, 0.878, -6.944], [0.137, 10.609, -6.879], [0.141, 7.957, -6.896], [0.0, 14.177, -4.391], [0.0, 11.513, -4.391], [0.0, 7.088, -4.391], [0.0, 4.424, -4.391], [-2.173, 10.633, -3.136], [-2.173, 7.968, -3.136], [2.173, 10.633, -3.136], [2.173, 7.968, -3.136], [-2.173, 7.088, -0.627], [-2.173, 4.424, -0.627], [2.173, 7.088, -0.627], [2.173, 4.424, -0.627], [0.0, 10.633, 0.627], [0.0, 7.968, 0.627], [0.0, 3.544, 0.627], [0.0, 0.879, 0.627], [0.0, 7.088, 3.136], [0.0, 4.424, 3.136], [0.0, 14.177, 3.136], [0.0, 11.513, 3.136], [2.173, 10.633, 4.391], [2.173, 7.968, 4.391], [-2.173, 10.633, 4.391], [-2.173, 7.968, 4.391], [2.11, 7.037, 6.882], [2.205, 4.375, 6.985], [-2.092, 7.064, 6.835], [-2.193, 4.395, 6.914], [0.025, 0.868, 7.956], [-0.022, 7.865, 8.262], [0.036, 10.519, 8.197], [-0.016, 3.521, 8.145], [-3.766, 7.017, 10.347], [-0.485, 7.063, 10.901], [0.39, 11.446, 10.834], [-0.397, 4.319, 10.73], [2.286, 7.123, 11.02], [-2.24, 9.11, 11.122], [2.126, 4.531, 11.608], [2.169, 9.622, 11.643], [-2.272, 4.669, 13.56], [2.106, 7.032, 13.592], [-2.226, 9.426, 13.659], [0.65, 9.341, 13.661], [-0.746, 2.349, 13.668], [-0.842, 7.071, 13.678], [-0.815, 11.821, 13.717], [-3.604, 6.977, 13.723], [0.703, 4.616, 13.72], [-1.552, 3.474, 15.734], [1.406, 8.23, 15.738], [-2.938, 5.844, 15.76], [-1.526, 8.193, 15.765], [2.818, 5.876, 15.76], [-0.064, 5.852, 15.795], [-0.062, 1.133, 15.794], [-0.064, 10.569, 15.794], [1.41, 3.504, 15.789], [-0.074, 3.485, 17.847], [-0.058, 8.208, 17.848], [-0.067, 12.935, 17.854], [1.404, 5.872, 17.87], [1.408, 10.598, 17.87], [-2.942, 8.23, 17.874], [2.81, 8.187, 17.873], [-1.534, 5.82, 17.872], [-1.524, 10.55, 17.877], [0.634, 7.002, 19.97], [0.638, 11.731, 19.968], [0.642, 2.282, 19.973], [-0.762, 4.685, 19.976], [-0.765, 9.412, 19.973], [3.58, 7.056, 19.972], [2.103, 9.389, 20.005], [-2.235, 7.025, 20.0], [2.111, 4.667, 19.993], [-2.248, 4.659, 22.036], [-2.224, 9.382, 22.046], [2.1, 7.042, 22.034], [-0.759, 7.032, 22.088], [-0.762, 11.743, 22.073], [-0.771, 2.322, 22.091], [0.62, 9.392, 22.104], [-3.703, 7.019, 22.082], [0.649, 4.647, 22.082]]}, "structure_relaxed_in_r2scan": {"lattice_angstrom": [[4.346, 7.089, 0.0], [-4.346, 7.089, 0.0], [-1.758, 2.168, 39.511]], "species": ["Si", "Si", "Si", "Si", "Si", "Si", "Ti", "Ti", "Ti", "Si", "Si", "Si", "Si", "Ti", "Ti", "Ti", "Si", "Ti", "Se", "Se", "Se", "Se", "Cd", "Cd", "Cd", "Cd", "Se", "Se", "Cd", "Se", "Cd", "Se", "Cd", "Se", "Cd", "Se", "Cd", "Se", "Cd", "Se", "Cd", "Se", "Cd", "Se", "Cd", "Se", "Cd", "Se", "Cd", "Se", "Cd", "Se", "Cd", "Se", "Cd", "Se", "Cd", "Se", "Cd", "Se", "Se", "Se", "Cd", "Cd", "Cd", "Cd", "Se", "Se", "Se", "Se", "Ti", "Ti", "Ti", "Ti", "Ti", "Si", "Si", "Si", "Si", "Si", "Si", "Si", "Si", "Si", "Si", "Si", "Ti", "Ti", "Ti", "Si", "Ti", "Ti", "Ti", "Si", "Si", "Si", "Si", "Si", "Si", "Si", "Si", "Si", "Si", "Si", "Si", "Ti", "Ti", "Ti", "Ti", "Ti", "Ti", "Si", "Si", "Si", "Si", "Si", "Si"], "cartesian_positions_angstrom": [[0.414, 10.917, -15.368], [-1.258, 8.298, -15.327], [0.175, 1.305, -15.304], [3.089, 6.001, -15.248], [-1.189, 3.706, -15.301], [0.277, 6.032, -15.267], [1.731, 3.645, -15.252], [-2.642, 6.08, -15.209], [1.646, 8.427, -15.183], [-0.599, 9.807, -13.637], [0.126, 3.632, -13.248], [-0.995, 5.962, -13.192], [0.063, 13.446, -13.259], [1.69, 5.858, -13.085], [-2.733, 8.474, -13.172], [1.744, 10.831, -13.131], [3.082, 8.413, -13.047], [0.281, 8.103, -12.056], [-0.205, 12.063, -11.46], [2.236, 9.26, -10.953], [-2.009, 8.111, -10.703], [0.874, 6.222, -10.472], [-1.676, 5.019, -10.629], [1.72, 3.62, -10.832], [2.159, 6.659, -8.128], [-2.182, 7.348, -7.992], [-2.158, 4.669, -8.026], [2.208, 4.004, -8.098], [-0.077, 3.536, -6.884], [-0.173, 0.852, -6.947], [0.134, 10.58, -6.878], [0.134, 7.935, -6.892], [0.0, 14.177, -4.391], [0.0, 11.513, -4.391], [0.0, 7.088, -4.391], [0.0, 4.424, -4.391], [-2.173, 10.633, -3.136], [-2.173, 7.968, -3.136], [2.173, 10.633, -3.136], [2.173, 7.968, -3.136], [-2.173, 7.088, -0.627], [-2.173, 4.424, -0.627], [2.173, 7.088, -0.627], [2.173, 4.424, -0.627], [0.0, 10.633, 0.627], [0.0, 7.968, 0.627], [0.0, 3.544, 0.627], [0.0, 0.879, 0.627], [0.0, 7.088, 3.136], [0.0, 4.424, 3.136], [0.0, 14.177, 3.136], [0.0, 11.513, 3.136], [2.173, 10.633, 4.391], [2.173, 7.968, 4.391], [-2.173, 10.633, 4.391], [-2.173, 7.968, 4.391], [2.139, 7.047, 6.904], [2.196, 4.375, 6.966], [-2.121, 7.04, 6.842], [-2.188, 4.372, 6.894], [0.042, 0.806, 8.035], [-0.029, 7.852, 8.198], [0.022, 10.502, 8.177], [-0.012, 3.461, 8.124], [-3.755, 6.971, 10.533], [-0.542, 6.97, 10.84], [0.356, 11.372, 10.776], [-0.419, 4.259, 10.677], [2.225, 7.132, 10.979], [-2.223, 9.112, 11.14], [2.106, 4.526, 11.586], [2.152, 9.612, 11.605], [-2.295, 4.695, 13.567], [2.121, 7.054, 13.545], [-2.21, 9.45, 13.633], [0.692, 9.342, 13.64], [-0.812, 2.428, 13.662], [-0.846, 7.098, 13.62], [-0.837, 11.859, 13.681], [-3.578, 6.954, 13.678], [0.748, 4.639, 13.696], [-1.55, 3.503, 15.743], [1.401, 8.231, 15.725], [-2.93, 5.878, 15.76], [-1.518, 8.198, 15.746], [2.83, 5.894, 15.749], [-0.068, 5.867, 15.786], [-0.038, 1.146, 15.767], [-0.05, 10.595, 15.781], [1.422, 3.518, 15.783], [-0.065, 3.502, 17.848], [-0.048, 8.219, 17.842], [-0.066, 12.949, 17.856], [1.417, 5.887, 17.872], [1.404, 10.611, 17.877], [-2.933, 8.243, 17.876], [2.813, 8.194, 17.866], [-1.523, 5.837, 17.883], [-1.518, 10.561, 17.875], [0.642, 7.007, 19.991], [0.631, 11.741, 20.002], [0.64, 2.287, 19.991], [-0.746, 4.705, 20.004], [-0.739, 9.425, 19.999], [3.584, 7.075, 19.993], [2.115, 9.409, 20.02], [-2.224, 7.042, 20.028], [2.114, 4.674, 20.009], [-2.245, 4.676, 22.071], [-2.218, 9.388, 22.064], [2.113, 7.05, 22.067], [-0.749, 7.039, 22.119], [-0.782, 11.758, 22.122], [-0.774, 2.34, 22.126], [0.647, 9.408, 22.134], [-3.704, 7.029, 22.111], [0.678, 4.651, 22.117]]}}], "notes_on_the_results": {"notes": ["in cells 1, 2 and 3 the two interfaces together are rich in the semiconductor's anions, as the search could choose among a face's endings and add atoms; a real contact with fewer to draw on could have another barrier", "the chemical potentials given are in the middle of the range that the two crystals allow; the search could add or remove atoms at those, as if from a reservoir, and the interface energy includes what that gained; had the two crystals been their only source, with pure elements left over, the same cells would give about 1.7 J/m², or less if those elements reacted in turn", "at electron barriers under 0.16 eV the Fermi level is inside r²SCAN's own conduction band, whose electrons may hold the barrier up", "the calculated gap is 0.2 to 0.4 eV narrower than the measured one"]}, "run_times": ["structure search with the learned potential PET-MAD, 4 runs (109 to 117 atoms): 385 to 409 s each on 16 vCPUs (AMD EPYC, Intel Xeon).", "r²SCAN relaxation in our DFT code, 3 runs (109 to 117 atoms): 131 to 158 s each on 16 vCPUs (AMD EPYC).", "r²SCAN single point in our DFT code (112 atoms): 404 s on 16 vCPUs (AMD EPYC).", "r²SCAN single point in our DFT code, 2 runs (109 to 117 atoms): 168 to 187 s each on 16 vCPUs (AMD EPYC)."]}